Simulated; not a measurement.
{"property": "core-level binding energies and their shifts (XPS)", "surface": "α-cristobalite SiO₂(101) with 4.9 single silanols per nm²", "species": "What this step leaves on the surface.", "step": "Next cycle's ligand exchange, on α-cristobalite SiO₂(101) with 4.9 single silanols per nm²: first BCl₃ binds at O–H and loses Cl as HCl; then H₂O replaces the grafted group's Cl with OH, releasing HCl (twice); and in this step HfCl₄ binds at the grafted group's O–H and loses Cl as HCl", "equation": "B–O–H* + HfCl₄ → B–O–HfCl₃* + HCl", "notation": "A star marks what is bound to the surface. The atoms before a grafted atom count the surface's hydrogens that its ligands have taken, and it may be bonded to more.", "molecules": ["BCl₃, boron trichloride", "H₂O, water", "HfCl₄, hafnium tetrachloride", "HCl, hydrogen chloride"], "structure_from": "r²SCAN+rVV10 in our DFT code relaxed it, after a search with a learned potential. In that functional the step's energy is -0.35 eV, where a negative one is downhill. That doesn't show that the step occurs, and the product may have lower forms.", "series": ["Core levels after a step on α-cristobalite SiO₂(101) with 4.9 single silanols per nm²: first BCl₃ binds at O–H and loses Cl as HCl; then H₂O replaces the grafted group's Cl with OH, releasing HCl (twice); and in this step MCl₄ binds at the grafted group's O–H and loses Cl as HCl, changing the central atom M", "Core levels after a step on α-cristobalite SiO₂(101) with 4.9 single silanols per nm²: first BCl₃ binds at O–H and loses Cl as HCl; then H₂O replaces the grafted group's Cl with OH, releasing HCl (twice); and in this step HfL₄ binds at the grafted group's O–H and loses L as HL, changing the ligand L", "Core levels after a step on α-cristobalite SiO₂(101) with 4.9 single silanols per nm², at a grafted M–OH: HfCl₄ binds at O–H and loses Cl as HCl, changing the hydroxide or amide that is grafted beneath"], "slab": "The slab was cut from the bulk crystal, with two sheets of tetrahedra. Its lowest layers are held at the bulk's places, and their cut bonds are capped with H. Its top was annealed with the learned potential PET-MAD-S 1.6, and r²SCAN+rVV10 then chose among several forms. Here its cell has 66 O, 32 Si, 16 H, B, Hf and 3 Cl in all, on 1.63 nm², which makes 0.61 of the added species per nm².", "definition": "A binding energy is the energy that takes one electron out of that atom's core shell, with the other electrons relaxed and the nuclei held, as in the main line of an X-ray photoelectron spectrum (XPS). It counts from the clean face's vacuum level, with the substrate's own lines held where they are on the clean face, as spectra are aligned in practice. A measured spectrum counts from the sample's Fermi level, and so lies several eV lower, so it's the distances between the lines here, the substrate's included, that compare with one. A shift is this line less the other, so that a positive one is a higher binding energy. Its initial-state part is the change in the depth of the shell's Kohn–Sham level without a hole, and its final-state part is the rest, which is negative where the hole is better screened. Satellites, multiplets and vibrations are left out.", "method": "Plane-wave PAW DFT in VASP 6.6.1, in r²SCAN, HSE06 and PBEsol, all on that one structure, with a cutoff of 450 eV, real-space projectors, Gaussian smearing of 0.05 eV, the Γ point, and the Coulomb kernel cut off across the vacuum. The PAW files are O, Si_GW, H, B, Hf_sv_GW and Cl_GW. Each energy is the difference of two self-consistent total energies, with and without the hole (ΔSCF). The hole is spherical and has no spin, and the rest of the core is frozen. The runs have no spin. The electron leaves the slab. Our own classical correction turns the thin slab, with a hole in every cell, into a thick solid with one hole. It treats the hole as a charge in a layered dielectric (after Komsa and Pasquarello, Phys. Rev. Lett. 110, 095505, 2013), whose permittivity is the slab's own answer to a field in r²SCAN. With a hole the bands' fillings are held, with few or no empty bands, so VASP's warnings of too few bands and of their order are expected. The energy is minimised until a step gains under 3 meV, or for at most 16 steps (twice, if those still gain over 30), in PBEsol from the ground state's orbitals, and then in each other functional from the last one's. That aims at the state which grows out of the ground state, though where the hole pulls an empty level down, electrons can drift into it. Charges are Bader's, from critic2, and count the hole's own. They're only a rough guide to a shift, since a hole makes its atom's basin swell, and the border between two atoms of one element moves easily. So a species' gain of Bader electrons overstates what the hole draws from the slab, most of all where its atom is bonded to the surface. A bond here is a distance within about 0.4 Å of the sum of two covalent radii.", "scale": "The calculation gives only differences, so each functional is made to match one measured line of each element, which no shift depends on: Hf 4f7/2 at 14.2 eV from the Fermi level in hafnium (as given by the X-Ray Data Booklet), with HSE06 made to match r²SCAN on HfCl4 gas instead; B 1s at 199.98 eV in BCl3 gas (as given by Beach, 1985); Cl 2p3/2 at 207.39 eV in HCl gas (as given by Beach, 1985); O 1s at 539.9 eV in H2O gas (as given by Ozaki et al., 2016); Si 2p3/2 at 107.1 eV in SiH4 gas (our estimate from the 107.3 eV that Ozaki et al., 2016 give for Si 2p, which we take for the doublet's centre). ", "known_errors": "Our lab check was on OH, water and small molecules on oxides, half of them on TiO₂. r²SCAN missed 14 measured shifts between two lines of one element in one sample by 0.30 eV on average, or 11% of their mean size (HSE06 by 0.31 eV and PBEsol by 0.29 eV), and by 1.1 at most, and had the right sign in 14 of the 14 of 0.2 eV or more. It missed 4 distances between lines of unlike elements by 0.34 eV on average, or 0.16% (HSE06 by 0.26 eV and PBEsol by 0.53 eV), and by 0.5 at most. That met our own marks. It had no case like this one, with such a species on this sort of substrate, so these values' errors may be larger. A transition metal's own line in a compound is less sure: r²SCAN missed 6 measured shifts of Ti, Cr, Fe and Co between gases by 0.45 eV on average, or 18% (HSE06 by 0.30 eV). The scale of Hf is set in a metallic crystal, and carries over to other materials less well. On such scales r²SCAN's binding energies of gases were off from measurements by -0.1 to +0.1 eV for Sn, -1.2 to -0.3 eV for Ti, -1.1 to -0.3 eV for Cr, +0.3 to +0.4 eV for Fe and +0.2 to +0.9 eV for Co (at most 0.3%), and no other element was tested. A distance between such a line and another element's has that error too, and shifts between like compounds should be surer. On the molecules by which we chose the PAW files, r²SCAN's shifts differed on average from those of all-electron PySCF, whose whole core relaxes, by 0.04 eV for Hf (2%; 3 molecules; 0.25 eV in the final-state part alone), 0.10 eV for B (3%; 5 molecules; 0.12 eV in the final-state part alone), 0.09 eV for Cl (3%; 7 molecules; 0.03 eV in the final-state part alone), 0.03 eV for O (2%; 8 molecules; 0.05 eV in the final-state part alone) and 0.18 eV for Si (7%; 6 molecules; 0.11 eV in the final-state part alone). In tests on a few insulators and semiconductors, a line moved by 0.03 eV on average and 0.16 at most with the holes twice as far apart, at the same coverage (21 holes, in PBEsol); by 0.03 eV on average and 0.10 at most with a thicker slab (9 holes, in PBEsol); by 0.01 eV on average and 0.08 at most with a finer k-mesh (15 holes, in PBEsol); by 0.03 eV on average and 0.13 at most with a cutoff of 600 eV and exact projectors (9 holes, in r²SCAN). Between our thin slabs of one compound, the distance of the substrate's own lines from each other varies by up to about 0.4 eV (0.7 in SrTiO₃). No shift of a surface species from a free molecule was checked against measurements, and such a one also has the error of the face's vacuum level. The lines are for this coverage, and include the field of the species in the other cells. In three PBEsol tests outside metals, a quarter of the coverage moved a line by 0.14 to 0.37 eV, or 14 to 27% of the species' change to the vacuum level. A line also depends on its structure: bonds 0.02 Å shorter moved one molecule's Hf 4f by 0.22 eV.", "substrate": {"about": "Its own lines are of a hole on one atom near the clean slab's middle, which is only 4 Å under its outermost atoms, moved by their initial-state shifts to the mean of that element's atoms there.", "binding_energy_eV": {"Si 2p3/2": {"r²SCAN": 108.64, "HSE06": 108.69, "PBEsol": 108.4}, "O 1s": {"r²SCAN": 537.97, "HSE06": 537.95, "PBEsol": 537.94}}, "electronic_permittivity_in_the_slab's_middle_in_r²SCAN": 2.2, "change_of_the_vacuum_level_from_the_clean_face's_in_r²SCAN_eV": 0.66}, "lines": [{"line": "Hf 4f7/2", "atom": "Hf1", "which_is": "Hf in BCl3HHfO2, bonded to 2 O and 3 Cl, and to O of the surface", "atoms_like_it_with_itself": 1, "bond_lengths_ang": {"O": [2.05, 2.33], "Cl": [2.32, 2.33, 2.4], "surface O": [2.35]}, "height_over_the_clean_face's_outermost_heavy_atom_ang": 2.2, "binding_energy_eV": {"r²SCAN": 22.97, "HSE06": 22.99, "PBEsol": 22.55}, "shifts": [{"from": "free HfCl4's Hf bonded to 4 Cl", "eV": {"r²SCAN": -1.3, "HSE06": -1.28, "PBEsol": -1.34}, "initial-state_part_in_r²SCAN_eV": -0.71, "final-state_part_in_r²SCAN_eV": -0.59}], "in_r²SCAN": {"bader_charge_without_and_with_the_hole_e": [2.48, 2.53], "species'_gain_of_bader_electrons_with_the_hole": 0.13, "correction_for_the_hole's_images_already_included_eV": 2.31}}, {"line": "B 1s", "atom": "B2", "which_is": "B in BCl3HHfO2, bonded to 2 O, and to O of the surface", "atoms_like_it_with_itself": 1, "bond_lengths_ang": {"O": [1.35, 1.41], "surface O": [1.35]}, "height_over_the_clean_face's_outermost_heavy_atom_ang": 0.7, "binding_energy_eV": {"r²SCAN": 198.86, "HSE06": 198.78, "PBEsol": 198.76}, "shifts": [{"from": "free BCl3's B bonded to 3 Cl", "eV": {"r²SCAN": -1.12, "HSE06": -1.19, "PBEsol": -1.22}, "initial-state_part_in_r²SCAN_eV": -1.17, "final-state_part_in_r²SCAN_eV": 0.05}], "in_r²SCAN": {"bader_charge_without_and_with_the_hole_e": [2.37, 2.13], "species'_gain_of_bader_electrons_with_the_hole": 0.43, "correction_for_the_hole's_images_already_included_eV": 2.18}}, {"line": "Cl 2p3/2", "atom": "Cl3", "which_is": "Cl in BCl3HHfO2, bonded to Hf", "atoms_like_it_with_itself": 3, "bond_lengths_ang": {"Hf": [2.32]}, "height_over_the_clean_face's_outermost_heavy_atom_ang": 4.3, "binding_energy_eV": {"r²SCAN": 204.44, "HSE06": 204.46, "PBEsol": 204.46}, "shifts": [{"from": "free HfCl4's Cl bonded to Hf", "eV": {"r²SCAN": -1.69, "HSE06": -1.69, "PBEsol": -1.68}, "initial-state_part_in_r²SCAN_eV": -1.15, "final-state_part_in_r²SCAN_eV": -0.54}], "in_r²SCAN": {"bader_charge_without_and_with_the_hole_e": [-0.6, 0.12], "species'_gain_of_bader_electrons_with_the_hole": 0.1, "range_of_the_like_atoms'_initial-state_shifts_from_this_one_eV": [-0.04, 0.1], "correction_for_the_hole's_images_already_included_eV": 2.41}}, {"line": "O 1s", "atom": "O4", "which_is": "O in BCl3HHfO2, bonded to B and Hf", "atoms_like_it_with_itself": 1, "bond_lengths_ang": {"B": [1.35], "Hf": [2.05]}, "hydrogen_bonds": ["accepted from O, 1.78 Å from the H"], "height_over_the_clean_face's_outermost_heavy_atom_ang": 1.1, "binding_energy_eV": {"r²SCAN": 537.19, "HSE06": 537.2, "PBEsol": 537.25}, "shifts": [{"from": "the substrate's own line", "eV": {"r²SCAN": -0.78, "HSE06": -0.75, "PBEsol": -0.69}, "initial-state_part_in_r²SCAN_eV": -0.39, "final-state_part_in_r²SCAN_eV": -0.39}, {"from": "free H2O's O bonded to 2 H", "eV": {"r²SCAN": -2.71, "HSE06": -2.7, "PBEsol": -2.65}, "initial-state_part_in_r²SCAN_eV": 0.2, "final-state_part_in_r²SCAN_eV": -2.91}], "in_r²SCAN": {"bader_charge_without_and_with_the_hole_e": [-1.44, -0.83], "species'_gain_of_bader_electrons_with_the_hole": 0.14, "correction_for_the_hole's_images_already_included_eV": 2.21}}, {"line": "O 1s", "atom": "O5", "which_is": "O in BCl3HHfO2, bonded to H, B and Hf", "atoms_like_it_with_itself": 1, "bond_lengths_ang": {"H": [0.96], "B": [1.41], "Hf": [2.33]}, "height_over_the_clean_face's_outermost_heavy_atom_ang": 1.5, "binding_energy_eV": {"r²SCAN": 539.48, "HSE06": 539.49, "PBEsol": 539.41}, "shifts": [{"from": "the substrate's own line", "eV": {"r²SCAN": 1.51, "HSE06": 1.54, "PBEsol": 1.46}, "initial-state_part_in_r²SCAN_eV": 1.12, "final-state_part_in_r²SCAN_eV": 0.39}, {"from": "free H2O's O bonded to 2 H", "eV": {"r²SCAN": -0.42, "HSE06": -0.41, "PBEsol": -0.5}, "initial-state_part_in_r²SCAN_eV": 1.71, "final-state_part_in_r²SCAN_eV": -2.13}], "in_r²SCAN": {"bader_charge_without_and_with_the_hole_e": [-1.44, -0.89], "species'_gain_of_bader_electrons_with_the_hole": 0.12, "correction_for_the_hole's_images_already_included_eV": 2.22}}, {"line": "O 1s", "atom": "O6", "which_is": "surface O bonded to H and Si, and to Hf of the species", "atoms_like_it_with_itself": 1, "bond_lengths_ang": {"H": [0.97], "Si": [1.66], "species Hf": [2.35]}, "height_over_the_clean_face's_outermost_heavy_atom_ang": 0.1, "binding_energy_eV": {"r²SCAN": 539.12, "HSE06": 539.13, "PBEsol": 539.01}, "shifts": [{"from": "the substrate's own line", "eV": {"r²SCAN": 1.15, "HSE06": 1.17, "PBEsol": 1.06}, "initial-state_part_in_r²SCAN_eV": 1.06, "final-state_part_in_r²SCAN_eV": 0.09}], "in_r²SCAN": {"bader_charge_without_and_with_the_hole_e": [-1.46, -0.9], "correction_for_the_hole's_images_already_included_eV": 2.14}}, {"line": "O 1s", "atom": "O7", "which_is": "surface O bonded to Si, and to B of the species", "atoms_like_it_with_itself": 1, "bond_lengths_ang": {"Si": [1.62], "species B": [1.35]}, "height_over_the_clean_face's_outermost_heavy_atom_ang": -0.3, "binding_energy_eV": {"r²SCAN": 538.44, "HSE06": 538.42, "PBEsol": 538.4}, "shifts": [{"from": "the substrate's own line", "eV": {"r²SCAN": 0.47, "HSE06": 0.47, "PBEsol": 0.46}, "initial-state_part_in_r²SCAN_eV": 0.34, "final-state_part_in_r²SCAN_eV": 0.13}], "in_r²SCAN": {"bader_charge_without_and_with_the_hole_e": [-1.62, -0.9], "correction_for_the_hole's_images_already_included_eV": 2.09}}], "agreement_of_the_functionals": {"shifts_whose_sign_they_agree_on": 9, "shifts_whose_sign_they_disagree_on": 0, "their_mean_span": "0.07 eV, or 6% of the shifts' mean size"}, "clean_face's_top_atoms'_binding_energies_in_r²SCAN_eV": ["O bonded to H and Si, 0.3 Å deep: 538.52", "O bonded to 2 Si, 1.3 Å deep: 538.13", "O bonded to 2 Si, 1.9 Å deep: 538.04", "O bonded to 2 Si, 2.9 Å deep: 537.98"], "structure": {"about": "In Å, with z along the outward normal. The atoms with lines are numbered, and the rest of the species and the slab's nearest atoms follow.", "cell_ang": [[12.857, 0.0, 0.0], [-2.052, 12.692, 0.0], [0.0, 0.0, 23.0]], "atoms": ["Hf1 0.00 0.00 0.00", "B2 -2.04 -0.78 -1.49", "Cl3 -0.91 0.20 2.12", "O4 -1.68 0.45 -1.10", "O5 -1.35 -1.75 -0.73", "O6 0.81 -0.60 -2.13", "O7 -2.90 -1.10 -2.49", "H -1.20 -2.64 -1.07", "Cl 1.15 2.01 -0.28", "Cl 1.62 -1.72 0.44", "H 1.45 -1.29 -1.87", "Si -2.92 -1.68 -4.00", "Si 1.02 0.09 -3.62", "H -2.56 1.87 -1.71", "O -0.34 0.88 -3.93", "O -2.30 -0.57 -5.00", "O -4.42 -2.08 -4.40", "O -2.03 -3.02 -4.05", "O 2.29 1.06 -3.53", "O 1.20 -1.10 -4.70", "O -3.14 2.55 -2.11", "O 0.90 -4.13 -2.47", "H 1.73 -4.16 -1.98", "O -5.70 0.14 -4.10", "Si -1.54 0.86 -5.03", "O 3.36 -2.29 -3.92"]}, "run_times": ["the ground state of a slab in VASP, in PBEsol and then r²SCAN and then HSE06, with its answer to a field (119 atoms): 1,640 s on 16 vCPUs (AMD EPYC).", "a core hole of a slab in VASP, in PBEsol and then r²SCAN and then HSE06, 7 runs (119 atoms): 868 to 1,412 s each on 16 vCPUs (AMD EPYC, Intel Xeon)."]}